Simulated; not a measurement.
{"fragment": "CHC", "formula": "C2H", "covered_by": "O*, 4 in the cell, or 3.9 a nm²", "face": "Ir(111)", "about": "Part of a network of reactions for the thermal atomic layer deposition of Ir on itself. The slab was cut from the crystal at rev-vdW-DF2's lattice (a = 3.859 Å), and is 11.1 Å thick, with its lowest 67% of atoms held. In rev-vdW-DF2's tests of this slab with Cl, CO and an adatom, a finer k-mesh than the energies' moved an energy of adsorption by up to 0.02 eV (1.0%), a wider cell (where the site was the same) by 0.05 eV (2.3%), and more held layers by 0.06 eV (2.9%), where the percentages are of those energies' mean size.", "method": "Plane-wave PAW DFT in our DFT code. rev-vdW-DF2 made the structures and vibrations, from starts that learned potentials proposed, and r²SCAN+rVV10, optB88-vdW and RPBE are single points on those structures. optB88-vdW is close kin to rev-vdW-DF2, so their agreement shows little. RPBE has no dispersion, so it binds large fragments too weakly, to the slab and to each other. A star marks what is adsorbed. Energies are electronic, with no zero-point energy unless they say so. PET-MAD ran with D3 dispersion. The slab is Ir96, with its lowest 64 atoms held, in a cell of 1.03 nm² by 27.5 Å, with a dipole correction. Its k-mesh is 2×2 shifted for structures and 3×3 shifted for energies, which are extrapolated from a Gaussian smearing of 0.2 eV. Each energy had a search for lower electronic states. rev-vdW-DF2's also tested for a magnet, and the other methods have spin only where it found one. In a bond or a structure the slab's atoms are marked (s) and the layer's (l), and z is from the slab's highest atom under the layer alone. Atoms count as bonded within 1.22 times the sum of their covalent radii plus 0.1 Å, and hollows of different stacking aren't told apart. Wavenumbers are with the slab held still, so by the reduced mass the stretch of a bond to one of its atoms is too low, by up to about half where that atom is much the lighter. The layer is held still too, so the stretch of a heavy atom's bond to one of its light atoms can be several times too low. The layer's copies are spectators, and whatever the equation names is added to them. Every structure has that same count, which stay whole on the slab but are arranged anew, and its energy is taken against the layer alone, as its own search arranged it, which needn't be the lowest way. What is added can squeeze the spectators into the rest of a small cell, which can cost more than on a wide face at this coverage. Only a metal atom that is added, bare or in a complex, may bond to spectators, and not if one of its ligands is their like. Any other bond to one counts as another species, and so as another step. Whether such a layer would form, or last at a process's temperature, isn't tested here.", "the_layer_alone_in_rev-vdW-DF2": {"copies_by_their_bonds": {"O to 3 Ir": 4}}, "known_errors": ["Against 9 binding energies of H, O and small molecules on Ru, Rh and Ir, derived from measurements, the mean absolute error was 0.33 eV (29% of the mean size) in rev-vdW-DF2, 0.49 (43%) in r²SCAN+rVV10, 0.33 (29%) in optB88-vdW and 0.29 (25%) in RPBE. In rev-vdW-DF2, all of them were too strong. RPBE's error is mostly that of NH₃ and two alkanes, which it binds too weakly or not at all. In rev-vdW-DF2, 7 differences between them of over 0.2 eV (0.61 on average) were 25% off, and 100% had the right sign. So rev-vdW-DF2 missed our pass mark (0.2 eV and 25%, with differences under 50% off and 85% right in sign). Trends between faces are barely tested. No measured case had a halogen, a precursor or a large ligand, or was on Mo or a compound.", "That check is of clean faces. Among spectators only two values were checked, water's binding among O on Ru and CO's barrier to burning among O on Rh (with 0.44 of a layer, against the measured 0.5), and the mean absolute error was 0.18 eV (20% of the mean size) in rev-vdW-DF2, 0.33 (37%) in r²SCAN+rVV10, 0.18 (21%) in optB88-vdW and 0.27 (30%) in RPBE. These are too few for a pass.", "A lower arrangement may exist. A fragment that is no step's reactant has seldom had such a start.", "Of 161 random states and tops on covered faces, a search twice as long from another seed found one lower by over 0.1 eV for 29 (18%), by 1.12 eV at most, and only a higher one for 25. It found one for 1 of the 2 that had none.", "In 14 random cases with no spin in the narrower cells, VASP's r²SCAN+rVV10 gave the saddles' heights over their two ends within 0.008 eV of this program's on average (1.0% of their mean size), and 0.04 eV at worst."], "search": "The learned potential PET-MAD relaxed 72 starts, and then 32 changes to the lowest. Some were set aside, as a spectator rose out of contact with the slab (2 starts). Another learned potential relaxed the lowest again. DFT relaxed 5 of the proposed structures.", "reaction": "2 CH4(g) → CHC* + 3.5 H2(g)", "its_energy_eV": {"covered": {"rev-vdW-DF2": 2.87, "r²SCAN+rVV10": 2.97, "optB88-vdW": 3.0, "RPBE": 3.61, "range": "0.74 eV, 24% of their mean size (0.13 eV without RPBE)", "signs": "agree"}, "clean": {"rev-vdW-DF2": 2.51, "r²SCAN+rVV10": 2.61, "optB88-vdW": 2.62, "RPBE": 3.21}}, "rise_from_the_clean_face_eV": {"rev-vdW-DF2": 0.36, "r²SCAN+rVV10": 0.36, "optB88-vdW": 0.37, "RPBE": 0.4, "range": "0.04 eV, 11% of their mean size (0.01 eV without RPBE)", "signs": "agree"}, "in_rev-vdW-DF2": {"bonded": "C to 3 Ir; C to 2 Ir", "bonded_on_the_clean_face": "C to 3 Ir; C to 2 Ir", "bonds_to_the_slab_Å": {"C1–Ir(s)": [1.91, 2.18, 2.26], "C2–Ir(s)": [2.14, 2.19]}, "own_bonds_Å": {"C1–C2": 1.35, "C2–H3": 1.09}, "bader_charge_e": -0.4, "bader_charges_e": {"C1": -0.32, "C2": -0.23, "H3": 0.15}, "work_function_eV": {"the_layer_alone": 6.01, "with_it": 5.66}, "wavenumbers_cm-1": "195 235 280 426 542 714 894 1406 3146", "to_the_nearest_spectators_Å": ["C2–O(l) 3.27", "C1–O(l) 3.91", "C1–O(l) 4.17"], "structure_Å": "C1 0.00 0.00 1.37; C2 1.17 0.59 1.69; H3 1.69 0.91 2.59; Ir(s) -1.11 -0.74 0.01; Ir(s) 0.27 1.70 0.03; Ir(s) 1.70 -0.65 0.02; O(l) 3.01 3.27 1.29; O(l) -3.79 0.97 1.31; O(l) 1.65 -3.83 1.31"}, "run_times": ["a search for a fragment's layers with the learned potential PET-MAD (114 atoms): 1,346 s on 16 vCPUs (AMD EPYC).", "anneals by molecular dynamics, and relaxations with a learned potential, and not DFT (100 atoms): 142 s on one shared H100.", "relaxations with a learned potential, and not DFT, 2 runs (100 to 103 atoms): 1 s each on one shared H100.", "rev-vdW-DF2 relaxation of a slab in our DFT code, 9 runs (100 to 103 atoms): 65 to 330 s each on 16 vCPUs (AMD EPYC).", "rev-vdW-DF2 single point on a slab in our DFT code, with a search for lower electronic states, 3 runs (100 to 103 atoms): 51 to 784 s each on 16 vCPUs (AMD EPYC, Intel Xeon).", "a search for a fragment's poses with the learned potential PET-MAD (99 atoms): 126 s on 16 vCPUs (AMD EPYC).", "a search for a fragment's poses among spectators with the learned potential PET-MAD (103 atoms): 250 s on 16 vCPUs (AMD EPYC).", "r²SCAN+rVV10 single point on a slab in our DFT code, with a search for lower electronic states, 2 runs (100 to 103 atoms): 220 to 884 s each on 16 vCPUs (AMD EPYC, Intel Xeon).", "optB88-vdW single point on a slab in our DFT code, with a search for lower electronic states, 2 runs (100 to 103 atoms): 72 to 112 s each on 16 vCPUs (AMD EPYC).", "RPBE single point on a slab in our DFT code, with a search for lower electronic states, 2 runs (100 to 103 atoms): 43 to 82 s each on 16 vCPUs (AMD EPYC).", "rev-vdW-DF2 force constants of an adsorbate by finite differences in our DFT code (103 atoms): 754 s on 16 vCPUs (Intel Xeon)."]}